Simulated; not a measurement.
{"formula": "TiRu4Al3", "space_group": "I4/mmm", "property": "relaxed structure and formation energy", "method": {"name": "r²SCAN", "program": "dft", "known_error": "On alloys and other crystals with few anions or none in our tests, it missed measured formation enthalpies by 0.05 eV per atom and volumes by 1.5% on average. Its competing phases and elements may have used any of our builds. Put on one zero, their energies agreed within 0.13 meV per atom in nine of ten, but about one magnetic run in fifty ended in another state."}, "notes": ["A learned potential took the relaxation's first steps, and DFT finished it. No distortion of lower symmetry was looked for, except any that an order of spins or orbitals brings, so the crystal may be unstable against one.", "The hull is built from a list of measured and predicted phases of these elements, in the same method. Most of those were relaxed by a learned potential and then loosely by DFT, which in a few left the potential's cell as it was.", "In our tests the cohesive energies of 22 transition metals missed by 0.4 eV per atom on average, and a compound carries its elements' errors in proportion.", "The states at the Fermi level are averaged over about 0.1 eV.", "A label such as Al1 counts that element's sites, in the structure's order.", "The formation energy is relative to ω-Ti (lower in r²SCAN than its usual form), hcp Ru and fcc Al.", "Our list of phases has no other structure of this formula, so none was compared."], "structure": {"cell": {"a": 4.256, "c": 11.974}, "sites": [["Ti", "2a", 0, 0, 0], ["Ru", "8g", 0, 0.5, 0.1275], ["Al", "2b", 0, 0, 0.5], ["Al", "4e", 0, 0, 0.2505]], "relaxed_in": "r²SCAN", "before_relaxation": {"source": "a calculated one from the Alexandria database", "space_group": "I4/mmm", "cell": {"a": 4.281, "c": 12.071}, "sites": [["Ti", "2a", 0, 0, 0], ["Ru", "8g", 0, 0.5, 0.1275], ["Al", "2b", 0, 0, 0.5], ["Al", "4e", 0, 0, 0.2504]]}}, "values": {"formation_energy_eV_per_atom": -0.787, "energy_above_hull_meV_per_atom": 0, "cohesive_energy_eV_per_atom": 5.87, "band_gap_eV": 0.0, "states_at_fermi_level_per_eV_per_atom": 0.8, "unenhanced_sommerfeld_coefficient_mJ_per_K2_per_mol_of_atoms": 1.89, "density_g_per_cm3": 8.16, "volume_Å3_per_atom": 13.55, "magnetic_order": "none", "dimensions_of_bonding": 3, "is_polar": false, "nearest_neighbours_Å": {"Ru–Al": 2.58, "Ti–Ru": 2.62}, "neighbours": {"Ti": "8 Ru at 2.62 Å and 6 Al (2 at 3.00 and 4 at 3.01 Å)", "Ru": "6 Al (2 at 2.58, 2 at 2.59 and 2 at 2.62 Å), 2 Ti at 2.62 Å and 6 Ru (1 at 2.93, 4 at 3.01 and 1 at 3.05 Å)", "Al1": "8 Ru at 2.62 Å, 2 Al at 2.99 Å and 4 Ti at 3.01 Å", "Al2": "8 Ru (4 at 2.58 and 4 at 2.59 Å), 5 Al (1 at 2.99 and 4 at 3.01 Å) and 1 Ti at 3.00 Å"}, "lowest_mixture_of_other_formulas": [{"formula": "TiRu6Al5", "space_group": "Cmmm", "share_of_atoms": 0.75, "formation_energy_eV_per_atom": -0.764, "structure_is_from": "Alexandria"}, {"formula": "Ru2TiAl", "space_group": "Fm-3m", "share_of_atoms": 0.25, "formation_energy_eV_per_atom": -0.829, "structure_is_from": "the Materials Project"}], "energy_above_that_mixture_meV_per_atom": -7}, "notes_on_the_results": {"notes": ["The relaxed crystal is itself among the listed phases, one from Alexandria.", "No lower state came from starting with parallel or opposed spins."]}, "run_times": {"relaxation_and_ground_state": ["The learned potential PET-MAD, first guess at the structure, which DFT may not use (8 atoms): 18 s on 4 vCPUs (Intel Xeon).", "r²SCAN single point, 16 runs: from 6 s (8 atoms, 288 k-points, light settings) to 20 s (16 atoms, 144 k-points, spin-polarised, light settings) on 4 vCPUs (AMD EPYC), summing to 3.2 min.", "r²SCAN relaxation (8 atoms, 400 k-points, 4 steps): 12 s on 4 vCPUs (AMD EPYC).", "r²SCAN relaxation (8 atoms, 864 k-points, 4 steps): 6 s on 16 vCPUs (AMD EPYC).", "r²SCAN single point with band energies (8 atoms, 400 k-points, bands at 184 k-points): 13 s on 4 vCPUs (AMD EPYC).", "Together these used 17 vCPU-minutes."]}}